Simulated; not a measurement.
{"formula": "Ca(NH2)2", "space_group": "P2_1/c", "property": "effective masses", "method": {"name": "r²SCAN without spin–orbit coupling or phonons, as the bare bands' conductivity masses, averaged over each edge's carriers at 300 K", "program": "The DFT code and BoltzTraP2 26.3.1", "known_error": "In our tests against HSE06 with spin–orbit coupling, r²SCAN's mean masses were 8% off for the electrons of 12 semiconductors and 13% off for the holes of nine, which were mostly too light."}, "notes": ["A carrier's mass is the harmonic mean over directions.", "The distance to the next band is the least at one k-point, among the states within 0.1 eV of the edge.", "Coordinates of k are in the reciprocal axes of the conventional cell.", "The remaining notes are on the crystal's structure and ground state.", "The gap in r²SCAN is typically 20 to 30% too narrow, by our tests."], "values": {"electron_mass_mₑ": 0.48, "electron_masses_by_direction_mₑ": {"at 4° from a": 0.47, "across that direction": 0.49}, "electron_density_of_states_mass_mₑ": 0.47, "effective_density_of_conduction_states_at_300_K_per_cm3": 8.2e+18, "conduction_bottom_at": "Γ", "distance_to_the_next_conduction_band_eV": 2.12, "hole_mass_mₑ": 1.7, "hole_masses_by_direction_mₑ": {"along [101]": 1.3, "along b": 1.3, "along [10−1]": 4.2}, "hole_density_of_states_mass_mₑ": 4.3, "effective_density_of_valence_states_at_300_K_per_cm3": 2.2e+20, "valence_top_at": "zone-boundary point k = (0.5, 0, −0.5)", "distance_to_the_next_valence_band_eV": 0.0}, "structure": {"cell": {"a": 6.344, "b": 7.196, "c": 6.263, "beta": 110.01}, "sites": [["Ca", "4e", 0.2501, 0.122, 0.0024], ["N", "4e", 0.0045, 0.643, 0.2778], ["N", "4e", 0.4729, 0.1144, 0.7512], ["H", "4e", 0.0396, 0.5922, 0.1415], ["H", "4e", 0.1266, 0.7407, 0.3429], ["H", "4e", 0.3909, 0.6838, 0.7603], ["H", "4e", 0.4279, 0.0275, 0.6139]], "relaxed_in": "r²SCAN", "starting_structure": "a calculated one from the Materials Project"}, "ground_state": {"method": "r²SCAN", "program": "dft", "energy_above_hull_meV_per_atom": 0, "magnetic_order": "none"}, "notes_on_the_results": {"notes": ["Two bands meet at the valence top."]}, "run_times": {"this_property": ["r²SCAN single point with band energies, 6 runs (28 atoms, 40 k-points): from 10 s (bands at 63 k-points) to 22 s (bands at 320 k-points) on 16 vCPUs (AMD EPYC), summing to 78 s.", "r²SCAN single point with band energies (28 atoms, 40 k-points, bands at 1 k-point): 14 s on 4 vCPUs (AMD EPYC).", "BoltzTraP2, band interpolation and Boltzmann transport (28 atoms, 5 bands, 764 irreducible k-points): 25 s on 4 vCPUs (Intel Xeon).", "Together these used 23 vCPU-minutes."]}}